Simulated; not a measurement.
{"formula": "MgIn4GeSe8", "space_group": "R3m", "property": "electric field gradients and quadrupole couplings", "method": {"name": "r²SCAN+rVV10", "program": "dft", "known_error": "In our tests on 74 crystals, 83 quadrupole couplings of various elements lay typically 10% from the measured ones, and within 25% four times in five, though small ones can be far off."}, "notes": ["The gradients are for atoms at rest. Vzz is the tensor's principal value of largest size. A coupling is the size of eQVzz/h, for the isotope's tabulated quadrupole moment Q (Stone, IAEA, INDC(NDS)-0833, 2021). A site's number counts its element's sites in the structure's order.", "Spin–orbit coupling is left out, which can move the gradients at and beside In. In our tests it moved some heavy elements' by next to nothing, and Bi's in Bi₂Se₃ by over half."], "caution": "Some of these results are doubtful; see the notes after them.", "structure": {"cell": {"a": 8.076, "c": 19.335}, "sites": [["Mg", "3a", 0, 0, 0], ["In", "3a", 0, 0, 0.2367], ["In", "9b", 0.1701, 0.8299, 0.4534], ["Ge", "3a", 0, 0, 0.6272], ["Se", "3a", 0, 0, 0.3763], ["Se", "3a", 0, 0, 0.866], ["Se", "9b", 0.1592, 0.8408, 0.7086], ["Se", "9b", 0.179, 0.821, 0.2022]], "relaxed_in": "r²SCAN+rVV10", "starting_structure": "a calculated one from the Alexandria database"}, "values": {"sites": {"Mg": {"Vzz_1e21_V_per_m2": 0.01}, "In1": {"Vzz_1e21_V_per_m2": 4.8, "asymmetry": 0.0, "Vzz_axis": "along c (towards a neighbouring Se)", "isotope": "115In", "quadrupole_coupling_size_MHz": 89.6, "highest_NQR_line_MHz": 14.9}, "In2": {"Vzz_1e21_V_per_m2": 2.01, "asymmetry": 0.1, "Vzz_axis": "at 84° to its shortest bond (to Se)", "isotope": "115In", "quadrupole_coupling_size_MHz": 37.6, "highest_NQR_line_MHz": 6.25}, "Ge": {"Vzz_1e21_V_per_m2": -1.12, "asymmetry": 0.0, "isotope": "73Ge", "quadrupole_coupling_size_MHz": 5.29, "highest_NQR_line_MHz": 0.882}, "Se1": {"Vzz_1e21_V_per_m2": 13.6, "asymmetry": 0.0}, "Se2": {"Vzz_1e21_V_per_m2": -1.69, "asymmetry": 0.0}, "Se3": {"Vzz_1e21_V_per_m2": -5.72, "asymmetry": 0.47}, "Se4": {"Vzz_1e21_V_per_m2": 18.0, "asymmetry": 0.47}}}, "ground_state": {"method": "r²SCAN+rVV10", "program": "dft", "energy_above_hull_meV_per_atom": 54, "magnetic_order": "none"}, "notes_on_the_results": {"notes": ["By Löwdin's projections, In1's p orbital along the axis of Vzz holds 0.52 electrons, and the two across it 0.52 each on average; In2's p orbital along the axis of Vzz holds 0.53 electrons, and the two across it 0.53 each on average. These counts move charge from anions to cations, so they compare only between sites with like neighbours, and to about 0.03 electron. In our tests an imbalance of under 0.2 electron followed the gradient poorly.", "At Mg, Ge, Se1, Se2, Se3 and Se4, a coarser mesh of k-points may change the gradient by up to a quarter, or by 0.04 × 10²¹ V/m² where it is small.", "At Mg the asymmetry comes out as 0.00, and 25Mg's coupling and highest NQR line as 0.053 and 0.016 MHz. Only Vzz is given as a value, and it shows only that the gradient is near zero, since in a metal so small a one may be mostly the k-mesh's noise."]}, "run_times": {"this_property": ["r²SCAN+rVV10 single point with electric field gradients, 2 runs (14 atoms): 19 s (7×7×7 k-mesh) and 30 s (8×8×8 k-mesh) on 16 vCPUs (AMD EPYC).", "r²SCAN+rVV10 single point (14 atoms, 7×7×7 k-mesh): 30 s on 16 vCPUs (AMD EPYC).", "Together these used 21 vCPU-minutes."]}}